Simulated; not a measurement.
{"formula": "Rb3K3CrI8", "space_group": "C2/m", "property": "magnetic ground state among collinear orders", "method": {"name": "r²SCAN+U+rVV10 (U = 1 eV on Cr)", "program": "dft", "known_error": "On oxides and halides with a U in our tests, it told rightly whether a magnet has a net moment or is an antiferromagnet in 158 of 184, missed measured ordered moments by 0.3 μB on average, and gave an order to 10 of 11 that really have none. Its competing phases and elements may have used any of our builds. Put on one zero, their energies agreed within 0.13 meV per atom in nine of ten, but about one magnetic run in fifty ended in another state."}, "notes": ["The moments are spins alone, and a site's is that within a sphere whose radius is about 0.4 of its atom's shortest bond.", "A label such as I3 counts that element's sites, in the structure's order.", "The values with spin–orbit coupling rest on a further run, with no atom moved and the spins started along c. All the others leave it out.", "In our tests on five chlorides and bromides, the gap in r²SCAN with a U was up to 1.5 eV too narrow.", "With a U, an order of the d orbitals can distort a crystal far more than it really does."], "caution": "Some of these results are doubtful; see the notes after them.", "structure": {"cell": {"a": 17.119, "b": 9.841, "c": 10.087, "beta": 124.44}, "sites": [["Rb", "2a", 0, 0, 0], ["Rb", "4e", 0.25, 0.25, 0], ["K", "2d", 0, 0.5, 0.5], ["K", "4f", 0.25, 0.25, 0.5], ["Cr", "2c", 0, 0, 0.5], ["I", "4i", 0.2364, 0, 0.7282], ["I", "4i", 0.2545, 0, 0.2627], ["I", "8j", 0.0031, 0.2033, 0.3058]], "relaxed_in": "r²SCAN+U+rVV10 (U = 1 eV on Cr)", "starting_structure": "a calculated one from the Alexandria database"}, "values": {"magnetic_order": "ferromagnetic", "kind_of_order_is_decided_in_this_method": false, "net_moment_μB_per_formula_unit": 4.0, "magnetisation_T": 0.067, "site_moments_μB": {"Cr": 3.79, "I3": -0.03}, "with_spin_orbit": {"sizes_of_spin_moments_μB": {"Cr": 3.79}, "net_spin_moment_μB_per_formula_unit": 4.01}, "without_it_on_the_same_k_points": {"sizes_of_spin_moments_μB": {"Cr": 3.79}, "net_spin_moment_μB_per_formula_unit": 4.0}, "list_of_orders": [{"order": "parallel spins", "energy_meV_per_magnetic_atom": 0}, {"order": "spins opposed in none of the Cr–Cr pairs at 9.84 Å, none at 9.87 Å and all at 10.08 Å", "energy_meV_per_magnetic_atom": 0.2}, {"order": "spins opposed in all of the Cr–Cr pairs at 9.84 Å, half at 9.87 Å and half at 10.08 Å", "energy_meV_per_magnetic_atom": 0.2}, {"order": "spins opposed in none of the Cr–Cr pairs at 9.84 Å, all at 9.87 Å and none at 10.08 Å", "energy_meV_per_magnetic_atom": 0.3}]}, "ground_state": {"method": "r²SCAN+U+rVV10", "program": "dft", "energy_above_hull_meV_per_atom": 41}, "notes_on_the_results": {"notes": ["By their coarse meshes of k-points, the list's energies can be several meV off.", "The crystal's relaxation moved far from the starting structure.", "The crystal's relaxation began in space group R-3m with 15 atoms in the primitive cell, and didn't keep that symmetry.", "The magnetic order is undecided, since the lowest states are too close to rank with confidence. One of them has opposed spins and no net moment, and the values are for another. The spins lie 9.8 Å or more apart and hardly couple, so they would be paramagnetic at all but the lowest temperatures.", "This is the lowest state found from five collinear starts. The list's distances and energies, per Cr, are from rougher runs with fewer k-points, on the structure relaxed from parallel spins. With the full k-points, and relaxed only where that promised a gain, the best other state lies 0.2 meV per Cr higher. In the rougher runs, an opposed order at +0.2 meV per Cr has a gap in r²SCAN+U+rVV10 that is 0.07 eV wider than parallel spins'. The list leaves out further states, from +0.5 up.", "The electrons with a U may settle in several states, and this is the lowest that a search found in this cell. The orbitals with a U have less symmetry than the starting structure, and the atoms were free to follow. A run that starts from free atoms' orbitals, with high parallel spins, ends instead in a metal. That lies 10 meV per atom above the lowest state that a search of the orbitals finds, with both on a starting guess that a learned potential had relaxed and DFT hadn't."]}}